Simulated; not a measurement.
{"formula": "SrSmInBr6", "space_group": "P-31c", "property": "Bader charges", "method": {"name": "r²SCAN+rVV10, with Bader's analysis of the density", "program": "our DFT code", "known_error": "In our tests on ten compounds of lanthanides with 4f in the core, our DFT code's charge on the lanthanide was 0.03 to 0.08 e higher than VASP's, and no other element's differed by more."}, "notes": ["A Bader charge is not an oxidation state: in a salt it's usually smaller, and in an alloy it also counts how the atoms share the space.", "Our own script averages the atoms' charges, and gives any maximum of the density on a bond between two like atoms of a non-metal or metalloid to those atoms.", "The remaining notes are on the crystal's structure and ground state.", "Sm is calculated as trivalent, with its 4f electrons held in the core, so their moment and levels are left out. Its PAW file is pslibrary's, regenerated with an added f projector that was set by agreement with VASP.", "Sm's empty 4f level may really lie below the conduction band, and narrow the gap.", "The gap in r²SCAN+rVV10 is usually too narrow, unless a real 4f level lies inside it."], "structure": {"cell": {"a": 7.654, "c": 13.301}, "sites": [["Sr", "2c", "1/3", "2/3", 0.25], ["Sm", "2d", "2/3", "1/3", 0.25], ["In", "2b", 0, 0, 0], ["Br", "12i", 0.0179, 0.3731, 0.6263]], "relaxed_in": "r²SCAN+rVV10", "starting_structure": "a calculated one from the Alexandria database"}, "values": {"mean_charges_e": {"Sr": 1.59, "Sm": 2.03, "In": 0.78, "Br": -0.73}, "mean_basin_volumes_Å3": {"Sr": 19.6, "Sm": 18.2, "In": 32.1, "Br": 43.2}}, "ground_state": {"method": "r²SCAN+rVV10", "program": "our DFT code", "energy_above_hull_meV_per_atom": 64, "magnetic_order_without_4f_moments": "none"}, "notes_on_the_results": {"notes": ["The basins leave out 2% of the cell, where the density is under 0.001 electrons per bohr³."]}, "run_times": {"this_property": ["Our DFT code, r²SCAN+rVV10 single point with Bader charges (18 atoms, 75 k-points): 17 s on 16 vCPUs (Intel Xeon)."]}}